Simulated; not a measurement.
{"formula": "YBi2O4F", "space_group": "P4/mmm", "property": "Seebeck coefficient against doping and temperature", "of": {"carriers": "holes"}, "method": {"name": "Boltzmann equation at a constant relaxation time, on r²SCAN's bands with spin–orbit coupling", "program": "The DFT code and BoltzTraP2 26.3.1", "known_error": "In our only tests with gaps over 1 eV in r²SCAN, on three oxides and TiCoSb, whose gaps reach 2.2 eV, it fell short of all 14 measured coefficients, typically by a third. Our checks add no k-points between the lines that a note describes, so a value can occasionally be off by several times what they show, above all where many bands cross near an edge, as in a supercell."}, "notes": ["Each mass is that of one parabolic band with as many holes and the same conductivity or Seebeck coefficient.", "The values without an axis are for grains of all orientations side by side.", "While one sign of carrier conducts, the coefficient depends on how the relaxation time changes with energy, and not on its length. The second set of values has scattering in proportion to the density of states, which in doped crystals missed measurements by more, nearly always falling short, and sometimes had the wrong sign.", "Doping only moves the Fermi level in the static crystal's bands, which is crude at 10²¹ per cm³. Phonon drag and polarons are left out, and whether the crystal can be so doped or so heated isn't calculated.", "The remaining notes are on the crystal's structure and ground state.", "The gap in r²SCAN is typically 20 to 30% too narrow, by our tests.", "With spin–orbit coupling a gap in r²SCAN is usually too narrow, so it needn't be nearer the real one than the gap without."], "caution": "Some of these results are doubtful; see the notes after them.", "values": {"net_doping_per_cm3": [1e+18, 1e+19, 1e+20, 1e+21], "seebeck_coefficient_microvolt_per_K": {"300 K": [672, 474, 279, 106], "600 K": [751, 552, 355, 163], "900 K": [788, 590, 392, 195]}, "seebeck_coefficient_with_scattering_by_density_of_states_microvolt_per_K": {"300 K": [619, 422, 231, 88], "600 K": [720, 521, 325, 146], "900 K": [756, 568, 371, 180]}, "seebeck_coefficient_by_axis_microvolt_per_K": {"a": {"300 K": [668, 470, 276, 112], "600 K": [760, 562, 365, 177], "900 K": [805, 607, 409, 215]}, "c": {"300 K": [673, 475, 280, 104], "600 K": [747, 548, 350, 157], "900 K": [780, 582, 384, 186]}}, "conductivity_over_relaxation_time_1e18_per_ohm_m_s": {"300 K": [0.025, 0.25, 2.4, 23], "600 K": [0.023, 0.23, 2.3, 22], "900 K": [0.021, 0.21, 2.1, 21]}, "conductivity_over_relaxation_time_by_axis_1e18_per_ohm_m_s": {"a": {"300 K": [0.011, 0.11, 1.1, 9.8], "600 K": [0.01, 0.1, 1.0, 10], "900 K": [0.01, 0.1, 1.0, 10]}, "c": {"300 K": [0.052, 0.52, 5.2, 49], "600 K": [0.048, 0.48, 4.8, 45], "900 K": [0.044, 0.44, 4.4, 41]}}, "undoped_seebeck_coefficient_microvolt_per_K": {"900 K": -481}, "undoped_seebeck_coefficient_with_scattering_by_density_of_states_microvolt_per_K": {"900 K": -863}, "undoped_seebeck_coefficient_by_axis_microvolt_per_K": {"a": {"900 K": -712}, "c": {"900 K": -56}}, "undoped_conductivity_over_relaxation_time_1e18_per_ohm_m_s": {"900 K": 0.0006}, "undoped_conductivity_over_relaxation_time_by_axis_1e18_per_ohm_m_s": {"a": {"900 K": 0.00058}, "c": {"900 K": 0.00063}}, "undoped_carriers_of_each_sign_per_cm3": {"900 K": 5800000000000000.0}, "fermi_level_below_the_valence_band_top_eV": {"300 K": [-0.14, -0.08, -0.01, 0.08], "600 K": [-0.33, -0.21, -0.09, 0.06], "900 K": [-0.54, -0.36, -0.18, 0.03]}, "conductivity_mass_in_electron_masses": {"300 K": [1.1, 1.1, 1.2, 1.2], "600 K": [1.2, 1.2, 1.2, 1.3], "900 K": [1.3, 1.3, 1.3, 1.4]}, "seebeck_mass_in_electron_masses": {"300 K": [4.0, 4.0, 4.0, 3.9], "600 K": [3.7, 3.7, 3.6, 3.5], "900 K": [3.3, 3.3, 3.3, 3.1]}, "highest_power_factor_over_relaxation_time_1e10_W_per_m_K2_s": {"300 K": 28, "600 K": 58, "900 K": 79}, "doping_at_that_power_factor_per_cm3": {"300 K": 5e+20, "600 K": 1e+21, "900 K": 1e+21}, "seebeck_coefficient_at_that_power_factor_microvolt_per_K": {"300 K": 148, "600 K": 166, "900 K": 195}, "gap_of_these_bands_eV": 1.58}, "structure": {"cell": {"a": 3.803, "c": 8.534}, "sites": [["Y", "1a", 0, 0, 0], ["Bi", "2h", 0.5, 0.5, 0.2951], ["O", "4i", 0, 0.5, 0.163], ["F", "1b", 0, 0, 0.5]], "relaxed_in": "r²SCAN", "starting_structure": "a calculated one from the Open Quantum Materials Database"}, "ground_state": {"method": "r²SCAN", "program": "dft", "energy_above_hull_meV_per_atom": 30, "magnetic_order": "none"}, "notes_on_the_results": {"notes": ["The bands have a gap of 1.58 eV, against a gap of 1.72 eV without spin–orbit coupling.", "Within 0.3 eV of their top, the valence bands have maxima at a point near k = (0.25, 0, 0) (4 valleys) and at M (one valley, 0.12 eV lower). Here k is in the reciprocal axes of the conventional cell. Valleys with a barrier of under 15 meV between them count as one. Where two bands cross, the interpolation can make the crossing look like a valley.", "The sums count the calculated bands' states within 1.2 eV of the band edges, with BoltzTraP2's limit on the Fermi function's argument (fd._FD_XMAX) set to 60. For the second set, our script finds the mean squared velocity at each energy in bins of 0.005 meV, on up to eight randomly shifted k-meshes.", "BoltzTraP2 interpolated the bands from 781 k-points that symmetry leaves distinct, and misses further points near the edges by about 1 meV. The crystal's lattice planes lie up to 8.5 Å apart, so each k-point near a band edge was put on a line of 12 across the zone, at right angles to those planes. As a check, the sums were repeated with lines of half as many, and with a Fourier series that is smoother from one line to the next, each time with other random shifts. That changes the given tables of Seebeck coefficients and conductivities by 2% or less, with a coefficient's size taken as at least 86 μV/K and at most 500.", "At 900 K and light doping, the undoped crystal's own electrons and holes shrink the second set's values. Those values then hang on the gap.", "The undoped values hang on the gap, and the coefficient above all on the assumption that electrons and holes have the same relaxation time. At 900 K they hold only for a perfect crystal, since a real one's defects can outnumber so few carriers. At 300 and 600 K so few carriers cross the gap that they aren't given.", "The highest power factor is sought among the dopings of 10¹⁷ to 10²¹ per cm³ that give the coefficient the carriers' own sign, and leave the Fermi level within 0.5 eV of the gap. At 900 K it is still rising at one of those limits."]}, "run_times": {"this_property": ["r²SCAN+SOC single point with band energies, 3 runs (8 atoms, 72 k-points): from 8 s (bands at 40 k-points) to 19 s (bands at 142 k-points) on 16 vCPUs (Intel Xeon), summing to 41 s.", "r²SCAN+SOC single point with band energies, 3 runs (8 atoms, 72 k-points): from 54 s (bands at 170 k-points) to 70 s (bands at 169 k-points) on 4 vCPUs (Intel Xeon), summing to 3.0 min.", "BoltzTraP2, band interpolation and Boltzmann transport, 3 runs (8 atoms, 6 bands): from 15 s to 16 s (both of those: 781 irreducible k-points) on 4 vCPUs (AMD EPYC), summing to 46 s.", "BoltzTraP2, band interpolation and search for valleys (8 atoms, 6 bands, 279 irreducible k-points): 2 s on 4 vCPUs (AMD EPYC).", "Together these used 26 vCPU-minutes."]}}